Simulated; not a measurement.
{"formula": "Mg2Zn3Ga2", "space_group": "C2/m", "property": "plasma frequency and Fermi velocity", "method": {"name": "r²SCAN", "program": "The DFT code and BoltzTraP2 26.3.1", "known_error": "In our tests on 28 metals, its plasma frequencies missed the measured ones by 13% in the median and were mostly too high, most of all in the magnets Fe and FeSn, at 1.7 and 2.6 times the measured."}, "notes": ["BoltzTraP2 interpolated the bands from 1326 irreducible k-points. The sums over the Fermi surface are at 300 K, without spin–orbit coupling. The plasma frequency is Drude's, unscreened. All electrons are taken to have one mean free path λ, which isn't calculated. Correlations that make electrons heavier are left out."], "values": {"plasma_frequency_eV": 6.68, "rms_fermi_velocity_1e5_m_per_s": 11.0, "resistivity_times_mean_free_path_1e-16_ohm_m2": 12.9, "lowest_plasma_frequency_eV": 4.71, "highest_plasma_frequency_eV": 7.73, "resistivity_times_mean_free_path_along_best_axis_1e-16_ohm_m2": 10.2, "resistivity_times_mean_free_path_along_worst_axis_1e-16_ohm_m2": 22.0}, "structure": {"cell": {"a": 9.36, "b": 4.114, "c": 6.461, "beta": 100.99}, "sites": [["Mg", "4i", 0.3869, 0, 0.6679], ["Zn", "2a", 0, 0, 0], ["Zn", "4i", 0.2994, 0, 0.1161], ["Ga", "4i", 0.0994, 0, 0.6663]], "relaxed_in": "r²SCAN", "starting_structure": "a calculated one from the Alexandria database"}, "ground_state": {"method": "r²SCAN", "program": "dft", "energy_above_hull_meV_per_atom": 84, "magnetic_order": "none"}, "notes_on_the_results": {"notes": ["The plasma frequency is 7.73 eV at 19° from [101], 7.21 along b and 4.71 at 2° from [10−1], with a root mean square of 6.68. On their own k-mesh, these sums have 0.25 states per eV and atom at the Fermi level.", "The resistivity times λ is 10.2 × 10⁻¹⁶ Ω m² at 18° from [101], 11.2 along b and 22.0 at 4° from [10−1], with a harmonic mean of 12.9."]}, "run_times": {"this_property": ["r²SCAN single point with band energies, 5 runs (7 atoms, 400 k-points): from 9 s (bands at 205 k-points) to 18 s (bands at 1,326 k-points) on 16 vCPUs (AMD EPYC), summing to 63 s.", "BoltzTraP2, band interpolation and Boltzmann transport, 3 runs (7 atoms, 5 bands): from 15 s (205 irreducible k-points) to 18 s (1,326 irreducible k-points) on 4 vCPUs (AMD EPYC), summing to 48 s.", "Together these used 20 vCPU-minutes."]}}